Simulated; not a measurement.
{"material": "amorphous Ga₆₃Zn₃₂Mg₅ oxide", "nominal_atomic_percent": {"Ga": 27.21, "Mg": 2.16, "O": 56.8, "Zn": 13.82}, "how_its_cells_were_made": "The learned potential PET-MAD-S 1.6 cooled 6 melts of about 100 atoms (starting temperature 2800 to 3100 K) at 62 to 68 K/ps, with its pressure corrected to DFT's, to 45% of their starting temperature, and then to 300 K in a few ps. VASP, in r²SCAN+rVV10 without spin, then relaxed each glass's atoms and volume at 0 K. Springs kept the hot anions from pairing. So fast a quench leaves more disorder than a real glass has, and the composition may really crystallise or unmix.", "cell": "Number 2 of 6. One cell's values scatter about the glass's.", "atoms_in_the_cell": {"Ga": 28, "Mg": 2, "O": 58, "Zn": 14}, "structure": {"method": "A learned potential's quench, last relaxed in r²SCAN+rVV10 by our DFT code.", "cubic_cell_side_angstrom": 10.794, "positions_angstrom": {"Ga": [[9.3, 2.38, 6.67], [9.61, 1.26, 1.53], [10.77, 6.23, 9.94], [9.4, 8.83, 0.24], [10.79, 0.62, 4.53], [10.58, 3.22, 9.61], [2.22, 5.71, 4.56], [0.54, 8.46, 5.43], [6.47, 8.11, 10.02], [7.05, 1.66, 8.27], [9.73, 8.41, 7.99], [5.59, 5.32, 0.29], [2.57, 6.87, 7.61], [1.8, 0.76, 1.72], [6.03, 9.38, 4.06], [5.13, 9.14, 7.38], [4.47, 8.15, 1.69], [4.45, 0.99, 6.47], [7.43, 7.36, 5.95], [5.28, 5.93, 7.79], [2.51, 4.81, 9.67], [2.24, 9.84, 7.66], [9.98, 6.21, 3.78], [3.78, 2.79, 0.87], [4.54, 1.44, 3.41], [7.06, 4.4, 6.13], [5.04, 10.78, 10.07], [2.72, 1.67, 8.99]], "Mg": [[9.11, 9.4, 3.29], [10.79, 0.27, 9.57]], "O": [[5.77, 6.41, 9.59], [5.22, 4.71, 6.2], [1.15, 5.79, 8.47], [10.08, 3.57, 7.84], [10.66, 2.2, 5.41], [1.45, 0.57, 8.28], [7.43, 8.51, 3.39], [8.98, 0.05, 4.66], [5.3, 9.23, 0.32], [1.95, 4.39, 5.76], [3.85, 2.26, 7.69], [0.94, 5.7, 3.15], [9.47, 6.76, 8.7], [4.02, 4.37, 10.79], [3.68, 5.74, 3.54], [5.98, 0.4, 3.96], [0.47, 9.09, 7.13], [4.39, 7.44, 7.13], [3.55, 5.31, 8.22], [6.29, 8.89, 5.84], [2.16, 2.61, 1.65], [2.76, 8.06, 1.23], [9.98, 1.77, 10.54], [0.24, 0.94, 2.73], [7.18, 6.03, 7.31], [0.13, 7.71, 0.3], [8.8, 8.48, 6.41], [6.22, 0.69, 6.9], [5.57, 6.64, 1.6], [1.66, 3.13, 9.51], [6.48, 1.18, 9.96], [9.91, 5.17, 5.29], [9.33, 10.13, 1.49], [3.24, 0.28, 2.76], [1.38, 5.35, 0.3], [8.72, 0.95, 7.64], [3.74, 1.31, 10.52], [4.06, 2.09, 5.03], [6.99, 4.18, 0.45], [4.46, 8.66, 3.47], [6.59, 9.08, 8.52], [2.36, 8.34, 8.76], [7.96, 1.72, 2.15], [3.55, 10.1, 6.19], [10.3, 8.0, 4.01], [10.02, 3.38, 2.28], [1.31, 10.65, 0.23], [9.63, 9.57, 9.38], [4.14, 10.33, 8.53], [5.14, 2.49, 2.04], [7.1, 5.96, 4.75], [1.84, 7.14, 5.79], [7.33, 3.48, 7.88], [8.92, 6.02, 2.34], [1.19, 10.04, 4.71], [7.9, 7.78, 0.29], [9.66, 4.69, 10.26], [8.05, 3.0, 5.28]], "Zn": [[8.36, 5.07, 8.69], [3.58, 3.64, 6.32], [0.4, 4.84, 6.81], [8.72, 4.44, 1.27], [7.4, 7.11, 2.11], [6.72, 2.26, 0.82], [9.84, 3.53, 4.17], [5.27, 5.84, 4.35], [1.45, 6.83, 1.67], [3.04, 9.79, 4.24], [0.95, 4.07, 1.81], [7.64, 1.44, 4.02], [7.91, 10.31, 6.44], [1.86, 8.88, 10.55]]}}, "density": {"method": "The volume that VASP's r²SCAN+rVV10 gave after the learned potential's quench.", "known_error": "It was 4% from the measured density (root mean square) in 45 oxide glasses and dense films.", "g_per_cm3": 5.08}, "thermal_conductivity": {"method": "Calculated by the harmonic theory of Allen and Feldman, in r²SCAN+rVV10 without spin, by our plane-wave PAW DFT code. That relaxed the cell's atoms again at its volume, to 0.003 eV/Å, and found its force constants by perturbation theory, at 500 eV and Γ. They were interpolated to 4×4×4 wavevectors, with the long-ranged forces of the Born charges. A mode's diffusivity sums its couplings to the others by the heat flux, and we gave that sum's delta function a Gaussian's standard deviation of 1 meV, which is four spacings of the lower half of the modes. The modes have Bose–Einstein statistics, and the structure is frozen at every temperature. Anharmonicity, the long free paths of sound waves, any electrons' heat and a film's interfaces are left out.", "known_error": "It usually reads low, and it failed its check on films. For about 55 bulk oxide glasses at room temperature, it gave a median 0.8 of the measured value, and 0.65 to 1.1 for eight in ten. About a quarter of those were measured as diffusivities, which we multiplied by our own heat capacities. For 19 oxide and nitride films the median was 0.8 too, but that range was 0.5 to 1.6, and it predicted the changes between one laboratory's films no better than assuming none. In–Zn and In–Ga–Zn oxides read 0.45 to 0.75, and no oxide of Hf or Zr could be checked. Other temperatures are nearly unchecked, and the cold values can be much lower still, as Si₃N₄'s was at 100 K.", "at_300_k_w_per_m_k": 0.818, "along_x_y_and_z_at_300_k_w_per_m_k": [0.833, 0.815, 0.807], "by_temperature_w_per_m_k": {"100 K": 0.484, "150 K": 0.624, "200 K": 0.714, "250 K": 0.776, "300 K": 0.818, "400 K": 0.871, "500 K": 0.9, "600 K": 0.918}}, "dielectric_response": {"method": "Perturbation theory in r²SCAN+rVV10 by our DFT code, on a shifted 2×2×2 mesh, with the ions' part from the harmonic modes at Γ. One soft mode can dominate that part in a cell.", "known_error": "These weren't themselves checked against measurements. In 356 oxide cells both constants were a median 2% above those of a method in VASP, whose static constant erred by about 25% against measured oxides. That one was 1.6 to 1.8 times too high for five of nine films with much La or Zr, and only 0.4 to 0.6 of the four highest measured constants, those of Nb₂O₅, SrTa₂O₆, LaLuO₃ and a bismuth borate.", "electronic_dielectric_constant": 3.58, "static_dielectric_constant": 11.8, "mean_born_charges_e": {"Ga": 2.84, "Mg": 2.03, "O": -1.95, "Zn": 2.11}}, "run_times": ["r²SCAN+rVV10 relaxation, perturbation theory with a field and Allen–Feldman sums in our DFT code (102 atoms): 606 s on 16 vCPUs (AMD EPYC)."]}